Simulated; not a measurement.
{"material": "Al0.67Sc0.33N with Zn on 4.17% of the cation sites and Si on 4.17% of the cation sites, stress-free", "wanted": "its permittivity, stiffness and piezoelectric constants", "series": ["Wurtzites with 2 Zn on cation sites and 2 Si on cation sites, in a cell of 48 formula units, stress-free: the host changes", "Al0.67Sc0.33N with 2 X on cation sites and 2 Si on cation sites, in a cell of 48 formula units, stress-free: the element X changes", "Al0.67Sc0.33N with 2 Zn on cation sites and 2 X on cation sites, in a cell of 48 formula units, stress-free: the element X changes", "Al0.67Sc0.33N with n Zn on cation sites and n Si on cation sites, in a cell of 48 formula units, stress-free: the number n changes"], "method": "Plane-wave PAW DFT in our DFT code, at 0 K, in a neutral periodic cell of 48 formula units, Al28Sc16Si2Zn2N48, with a smooth cutoff centred at 570 eV (510 in HSE06). Structures were searched with the learned potential PET-MAD, and relaxed on the forces of r²SCAN+rVV10. The cations are in one fixed quasi-random arrangement. The cell's a and c are relaxed, and it keeps its hexagonal shape. Values in r²SCAN, PBEsol, LDA and HSE06 are each relaxed again in that functional, on its own lattice. Gaps are between the last filled and the first empty level on four k-points that include Γ, after a search for lower electronic states. Optical permittivities and Born charges are by perturbation theory, on k-points that our DFT code refines. The ions' harmonic response, the stiffness and the Berry phases are by finite differences on the k-point (¼, ¼, ¼), and in HSE06 on those four points.", "definitions": "Permittivities are relative and at fixed strain, stiffnesses are at fixed field, and piezoelectric constants are the proper ones. All are those of one domain, with no part from moving walls, hopping defects or a change of phase. Axis 3 is c, from a cation to the anion that it bonds along c, and the tensors are averaged about it. d33f = e33/C33 and e31f = e31 − e33·C13/C33 are a clamped film's, kt² = e33²/(e33² + ε₀·ε33·C33), and the sound speed is the longitudinal one at open circuit. The effective polar frequency is that at which one vibration with all the Born charges' strength would give the ions' part of the permittivity. The shifts are means along axis 3, for a field or a strain along it, and linearity is tested only there. Coordinations are Hoppe's effective ones.", "known_errors": ["Mean errors of r²SCAN+rVV10 against measurements at room temperature, with marks that were set beforehand: undoped wurtzites' stiffness, 5% on 15 values (mark 10%); undoped wurtzites' piezoelectric constants, 17% on 6 values (mark 20%); undoped wurtzites' static permittivity, 8% on 5 values (mark 15%); AlScN's stiffness, 5% on 14 values (mark 10%) and 8% on 6 changes with doping (mark 50%); AlScN's piezoelectric constants e, 10% on 11 values (mark 20%) and 22% on 2 changes with doping (mark 50%); AlScN's piezoelectric constants d, 13% on 7 values (mark 30%); d33 in wurtzite alloys other than AlScN, 57% on 4 values (mark 30%), which misses; their gain in d33, 37% on 6 changes with doping (mark 50%); AlN alloys' coupling, 36% on 7 values (mark 30%) and 65% on 2 changes with doping (mark 50%), which misses; AlN alloys' sound speed, 6% on 5 values (mark 7%) and 20% on 3 changes with doping (mark 50%); AlN alloys' static permittivity, 19% on 8 values (mark 20%); wurtzites' optical permittivity, 12% on 11 values (mark 10%) and 37% on 5 changes with doping (mark 50%), which misses.", "For AlN and its alloys alone, the sizes were off by these amounts: static permittivity −35 to +15% (9 values); constants e −13 to +24% (14 values); constants d −22 to +28% (9 values); coupling −4 to +94% (7 values); stiffness −16 to +14% (19 values); optical permittivity −6 to −3% (3 values).", "Most alloys' measured values are films' or resonators', and laboratories differ by up to about half, so that error may not all be the method's. Strained films, GaN's piezoelectric constants and hosts other than AlN, GaN and ZnO weren't checked against measurements.", "Against denser k-meshes, in three alloys, the semilocal permittivities, stiffnesses and e33 moved by 0.2% at most, and the shears' e by under 2%.", "In 8 polar cells VASP, along our DFT code's patterns of shifts, differed on average by 12.6% in the ions' part of ε33, 1.2% in e33 and 0.3% in C33.", "In 12 nitride alloys, the standard deviation between two or three quasi-random arrangements was 0 to 8% in e33, 1 to 12% in d33f and 0 to 5% in ε33."], "phases": {"wurtzite": {"static_permittivity_33": {"r²SCAN+rVV10": 13.22, "r²SCAN": 13.18, "PBEsol": 14.25, "LDA": 14.1, "HSE06": 13.01}, "static_permittivity_11": {"r²SCAN+rVV10": 9.61, "r²SCAN": 9.66, "PBEsol": 10.18, "LDA": 9.99, "HSE06": 9.41}, "optical_permittivity_33": {"r²SCAN+rVV10": 5.3, "r²SCAN": 5.27, "PBEsol": 5.81, "LDA": 5.76, "HSE06": 5.02}, "optical_permittivity_11": {"r²SCAN+rVV10": 5.05, "r²SCAN": 5.03, "PBEsol": 5.49, "LDA": 5.45, "HSE06": 4.79}, "e33_C_per_m2": {"r²SCAN+rVV10": 2.48, "r²SCAN": 2.37, "PBEsol": 2.64, "LDA": 2.82, "HSE06": 2.47}, "e31_C_per_m2": {"r²SCAN+rVV10": -0.72, "r²SCAN": -0.68, "PBEsol": -0.74, "LDA": -0.79, "HSE06": -0.7}, "e15_C_per_m2": {"r²SCAN+rVV10": -0.26, "r²SCAN": -0.25, "PBEsol": -0.27, "LDA": -0.28, "HSE06": -0.25}, "d33_pm_per_V": {"r²SCAN+rVV10": 22.3, "r²SCAN": 20.1, "PBEsol": 29.0, "LDA": 32.6, "HSE06": 21.9}, "d31_pm_per_V": {"r²SCAN+rVV10": -8.1, "r²SCAN": -7.3, "PBEsol": -10.5, "LDA": -11.7, "HSE06": -7.9}, "d15_pm_per_V": {"r²SCAN+rVV10": -2.7, "r²SCAN": -2.6, "PBEsol": -2.9, "LDA": -2.9, "HSE06": -2.5}, "d33f_pm_per_V": {"r²SCAN+rVV10": 11.88, "r²SCAN": 11.09, "PBEsol": 14.17, "LDA": 15.0, "HSE06": 11.83}, "e31f_C_per_m2": {"r²SCAN+rVV10": -2.3, "r²SCAN": -2.12, "PBEsol": -2.61, "LDA": -2.9, "HSE06": -2.27}, "thickness_coupling_kt2_percent": {"r²SCAN+rVV10": 20.1, "r²SCAN": 18.4, "PBEsol": 22.9, "LDA": 25.3, "HSE06": 20.2}, "C33_GPa": {"r²SCAN+rVV10": 209, "r²SCAN": 213, "PBEsol": 186, "LDA": 188, "HSE06": 209}, "C11_GPa": {"r²SCAN+rVV10": 306, "r²SCAN": 305, "PBEsol": 290, "LDA": 304, "HSE06": 308}, "C12_GPa": {"r²SCAN+rVV10": 148, "r²SCAN": 144, "PBEsol": 145, "LDA": 156, "HSE06": 146}, "C13_GPa": {"r²SCAN+rVV10": 134, "r²SCAN": 130, "PBEsol": 132, "LDA": 141, "HSE06": 133}, "C44_GPa": {"r²SCAN+rVV10": 97, "r²SCAN": 97, "PBEsol": 91, "LDA": 96, "HSE06": 99}, "sound_speed_along_c_km_per_s": {"r²SCAN+rVV10": 8.64, "r²SCAN": 8.66, "PBEsol": 8.3, "LDA": 8.36, "HSE06": 8.65}, "gap_eV": {"r²SCAN+rVV10": 3.31, "r²SCAN": 3.34, "PBEsol": 2.89, "LDA": 2.85, "HSE06": 4.23}, "lattice_constants_A": {"r²SCAN+rVV10": [3.257, 5.013], "r²SCAN": [3.259, 5.031], "PBEsol": [3.262, 4.995], "LDA": [3.239, 4.94], "HSE06": [3.259, 5.015]}, "what_explains_them_in_r²SCAN+rVV10": {"c_over_a": 1.539, "mean_u": 0.3933, "least_and_most_buckling_of_a_column_A": [0.35, 0.63], "volume_per_cation_site_A3": 23.03, "density_g_per_cm3": 3.507, "by_element": {"Al": {"coordination": 3.9, "bond_A": 1.905, "bader_charge_e": 2.49, "born_charge_11_33_e": [2.66, 2.78], "shift_against_N_pm_per_MV_per_cm": 0.28, "shift_against_N_pm_per_percent_of_strain": 1.09}, "Sc": {"coordination": 4.0, "bond_A": 2.071, "bader_charge_e": 1.88, "born_charge_11_33_e": [2.99, 3.24], "shift_against_N_pm_per_MV_per_cm": 0.45, "shift_against_N_pm_per_percent_of_strain": 2.28}, "Si": {"coordination": 3.9, "bond_A": 1.785, "bader_charge_e": 3.12, "born_charge_11_33_e": [3.18, 3.55], "shift_against_N_pm_per_MV_per_cm": 0.21, "shift_against_N_pm_per_percent_of_strain": 0.56}, "Zn": {"coordination": 3.9, "bond_A": 2.03, "bader_charge_e": 1.08, "born_charge_11_33_e": [1.77, 1.88], "shift_against_N_pm_per_MV_per_cm": 0.34, "shift_against_N_pm_per_percent_of_strain": 0.87}, "N": {"coordination": 3.7, "bond_A": 1.939, "bader_charge_e": -2.26, "born_charge_11_33_e": [-2.75, -2.93]}}, "largest_shear_stress_that_the_held_shape_leaves_GPa": 0.6, "effective_polar_frequency_11_33_per_cm": [605, 488], "ions'_part_of_the_permittivity_33": {"linear": 7.93, "between fields of ±1 MV/cm": 7.92}, "with_the_ions_clamped": {"e33_C_per_m2": -0.55, "C33_GPa": 369}, "ions'_part_of_e33_C_per_m2": {"linear": 3.04, "between strains of ±0.5%": 3.04}}}}, "changes": {"from": "AlN with Sc on 33.3% of the cation sites, stress-free", "the wurtzite phase's static permittivity along c": {"r²SCAN+rVV10": 0.29, "r²SCAN": 0.29, "PBEsol": 0.34, "LDA": 0.34, "HSE06": 0.23, "methods_agree_on_the_sign": "yes"}, "the wurtzite phase's e33, in C/m²": {"r²SCAN+rVV10": -0.04, "r²SCAN": -0.04, "PBEsol": -0.05, "LDA": -0.03, "HSE06": -0.06, "methods_agree_on_the_sign": "yes"}, "the wurtzite phase's d33 with its plane clamped, in pm/V": {"r²SCAN+rVV10": -0.18, "r²SCAN": -0.23, "PBEsol": -0.35, "LDA": -0.29, "HSE06": -0.34, "methods_agree_on_the_sign": "yes"}, "the wurtzite phase's thickness coupling kt², in %": {"r²SCAN+rVV10": -0.9, "r²SCAN": -0.9, "PBEsol": -1.1, "LDA": -1.1, "HSE06": -1.2, "methods_agree_on_the_sign": "yes"}, "the wurtzite phase's C33, in GPa": {"r²SCAN+rVV10": 0, "r²SCAN": 0, "PBEsol": 1, "LDA": 1, "HSE06": 1, "methods_agree_on_the_sign": "too close to tell"}}, "r²SCAN+rVV10_structure_of_the_wurtzite_phase": {"cell_A": [[9.771, 0.0, 0.0], [0.0, 11.282, 0.0], [0.0, 0.0, 10.026]], "fractional_positions": {"Al": "0.9995 0.0082 0.0017; 0.1657 0.2426 0.0002; 0.9972 0.1613 0.2508; 0.9935 0.0075 0.5037; 0.1532 0.2541 0.5019; 0.9948 0.1709 0.7544; 0.1590 0.9267 0.2574; 0.9901 0.4932 0.5088; 0.9958 0.6722 0.7386; 0.1604 0.9214 0.7502; 0.3327 0.1699 0.2621; 0.5048 0.4091 0.2618; 0.5100 0.2491 0.5004; 0.3377 0.4953 0.0043; 0.5022 0.7482 0.9979; 0.5097 0.9196 0.2593; 0.5130 0.7489 0.5056; 0.5054 0.9115 0.7459; 0.8343 0.2433 0.9985; 0.6695 0.1620 0.2586; 0.6743 0.9980 0.5040; 0.8325 0.2498 0.5023; 0.6729 0.1647 0.7486; 0.8368 0.9216 0.2578; 0.6798 0.5014 0.5025; 0.8299 0.7515 0.5074; 0.6759 0.6691 0.7534; 0.8390 0.9228 0.7477", "Sc": "0.1579 0.4105 0.2420; 0.9946 0.4973 0.9803; 0.1580 0.7545 0.0056; 0.1578 0.7535 0.4852; 0.3333 0.9979 0.0060; 0.5030 0.2545 0.0028; 0.3368 0.9991 0.4852; 0.3314 0.1652 0.7369; 0.5061 0.4190 0.7388; 0.3402 0.6702 0.2405; 0.3278 0.4939 0.4892; 0.3294 0.6689 0.7487; 0.6695 0.9982 0.9967; 0.8302 0.4116 0.2466; 0.8345 0.7552 0.9924; 0.6711 0.6689 0.2464", "Si": "0.1606 0.4094 0.7568; 0.8331 0.4098 0.7542", "Zn": "0.9933 0.6689 0.2593; 0.6618 0.4998 0.0004", "N": "0.9979 0.0030 0.1933; 0.1650 0.2315 0.1902; 0.9940 0.1689 0.4437; 0.1434 0.4119 0.4467; 0.9998 0.0110 0.6925; 0.1465 0.2638 0.6942; 0.0004 0.1702 0.9426; 0.1782 0.4049 0.9348; 0.9947 0.5048 0.1807; 0.1648 0.7654 0.2161; 0.9818 0.6541 0.4707; 0.1484 0.9319 0.4430; 0.9978 0.4844 0.7110; 0.1545 0.7599 0.6989; 0.0000 0.6663 0.9229; 0.1544 0.9281 0.9396; 0.3376 0.0034 0.2261; 0.5021 0.2447 0.2161; 0.3292 0.1869 0.4576; 0.5181 0.4131 0.4584; 0.3345 0.9849 0.6962; 0.5160 0.2426 0.6898; 0.3264 0.1695 0.9427; 0.4897 0.4220 0.9370; 0.3440 0.4851 0.1995; 0.5050 0.7687 0.1850; 0.3486 0.6724 0.4542; 0.5214 0.9089 0.4475; 0.3020 0.4870 0.6968; 0.5155 0.7482 0.6933; 0.3376 0.6596 0.9639; 0.4986 0.9044 0.9328; 0.6696 0.0023 0.2070; 0.8326 0.2335 0.1881; 0.6722 0.1632 0.4498; 0.8334 0.4109 0.4550; 0.6712 0.0007 0.6960; 0.8340 0.2580 0.6944; 0.6768 0.1702 0.9345; 0.8247 0.3987 0.9264; 0.6535 0.4917 0.2014; 0.8370 0.7674 0.1966; 0.6718 0.6645 0.4566; 0.8370 0.9177 0.4506; 0.7005 0.5026 0.6943; 0.8330 0.7575 0.6991; 0.6579 0.6689 0.9394; 0.8486 0.9297 0.9332"}}, "run_times": ["one phase's search with PET-MAD, and its r²SCAN+rVV10 relaxations in our DFT code, 2 runs (96 atoms): 159 to 296 s each on 8 vCPUs (AMD EPYC, Intel Xeon).", "r²SCAN+rVV10 relaxations and responses to fields and strains, for 1 phase, in our DFT code (96 atoms): 865 s on 16 vCPUs (Intel Xeon).", "the phases relaxed again in r²SCAN, in our DFT code, with steps from PET-MAD (96 atoms): 44 s on 8 vCPUs (Intel Xeon).", "r²SCAN relaxations and responses to fields and strains, for 1 phase, in our DFT code (96 atoms): 411 s on 16 vCPUs (AMD EPYC).", "the phases relaxed again in PBEsol, in our DFT code, with steps from PET-MAD (96 atoms): 47 s on 8 vCPUs (AMD EPYC).", "PBEsol relaxations and responses to fields and strains, for 1 phase, in our DFT code (96 atoms): 630 s on 16 vCPUs (AMD EPYC).", "the phases relaxed again in LDA, in our DFT code, with steps from PET-MAD (96 atoms): 74 s on 8 vCPUs (Intel Xeon).", "LDA relaxations and responses to fields and strains, for 1 phase, in our DFT code (96 atoms): 247 s on 16 vCPUs (AMD EPYC).", "HSE06 relaxations and responses to fields and strains, for 1 phase, in our DFT code (96 atoms): 147 s on one H100."]}